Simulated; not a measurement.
{"material": "amorphous Si₀.₇Hf₀.₃O₁.₇₁N₀.₁₉ on GaN", "family": "amorphous insulators on GaN and silicon carbide", "design": {"channel": "GaN", "host": "Si", "guest": "Hf", "share": 0.3, "nitrogen": 0.1}, "what": "one cell of amorphous Si₀.₇Hf₀.₃O₁.₇₁N₀.₁₉", "formula": "Hf12N8O68Si28", "method": "Quenched from the melt with the learned potential PET-MAD, which also gave the vibrations, and relaxed with its cell in r²SCAN (our DFT code). The gap with vibrations is from one snapshot, so its difference from the gap at rest is noisy. A gap is at Γ. It passes over one filled level for every 20 anions, and up to as many empty ones that are spread over fewer than ten atoms. The optical permittivity is from r²SCAN in VASP.", "check_against_measurements": {"summary": "Barriers for holes were compared with 18 photoemission values from three groups, mostly of simple oxides on GaN. A change of insulator within one group's values was 0.63 eV off, against 1.03 eV for predicting no change, but among the metal oxides alone it was hardly better than predicting no change. Barriers for electrons failed the same check (1.6 eV off, no better than no change), and oxynitrides, the interface's own dipole and the other properties are unchecked.", "properties": {"barrier for holes": {"bar": "missed, with an error in a change of 0.63 eV, where 0.5 was allowed and predicting no change gives 1.03", "least_change_taken_as_resolved": "0.65 eV"}}, "failed": {"barrier for electrons": "an error in a change of 1.63 eV, against a bar of 0.50 and 1.60 for predicting no change"}}, "known_limit": "Against 12 measured cases on GaN and SiC, ten of this method's conduction edges were within about 0.8 eV, as often high as low. MgO's was about 3 eV too low, and that of an oxide of Al and Ti 1.5 eV too high. So a change in the barrier for electrons between insulators was no better than predicting none.", "caveats": ["By our own rule, a cell is partly crystallised if its cations' strongest Bragg peak is over half a perfect crystal's. Glassy ones have 0.15 to 0.4 of it, and some lie between.", "The hybrid's gaps of these glasses can miss those of real films by about 2 eV either way. Silica's is 9.9 eV against a measured 8.9 (Afanas'ev and Stesmans, 2000), and MgO's barriers on GaN are 2.3 eV for holes and 0.1 for electrons, against a measured 1.2 and 2.8 (Supardan and colleagues, 2019)."], "quench_ps": 13.8, "partly_crystallised": false, "density_g_cm3": 3.732, "optical_permittivity_zz": 2.528, "gap_ev": {"r2scan": 5.26, "hse06": 6.28, "dielectric_dependent_pbe0": 8.404, "dielectric_dependent_pbe0_with_vibrations": 8.169}, "cations": {"Hf": {"anions_around": 5.583, "median_bond_angstrom": 2.078}, "Si": {"anions_around": 4.0, "median_bond_angstrom": 1.63}}, "largest_force_left_ev_angstrom": 0.04, "structure_from_learned_potential": {"lattice_angstrom": [[12.253, 0.0, 0.0], [0.0, 12.253, 0.0], [0.0, 0.0, 12.253]], "sites_fractional": [["O", 0.1821, 0.1905, 0.319], ["N", 0.2868, 0.2222, 0.0301], ["O", 0.822, 0.6769, 0.5371], ["O", 0.1221, 0.3964, 0.3768], ["Hf", 0.3331, 0.5244, 0.6471], ["O", 0.7419, 0.4865, 0.6368], ["O", 0.122, 0.0556, 0.8018], ["Si", 0.8909, 0.0823, 0.4535], ["Si", 0.9324, 0.2222, 0.0115], ["Si", 0.4281, 0.9593, 0.4813], ["O", 0.115, 0.9063, 0.6483], ["Hf", 0.7837, 0.0733, 0.9857], ["Si", 0.1676, 0.8103, 0.2114], ["O", 0.4217, 0.9566, 0.6122], ["Hf", 0.9956, 0.6832, 0.3877], ["O", 0.9361, 0.8324, 0.2619], ["Hf", 0.9005, 0.8412, 0.8445], ["Si", 0.9157, 0.4249, 0.8894], ["Si", 0.2446, 0.3506, 0.0713], ["Si", 0.9113, 0.318, 0.5165], ["O", 0.0853, 0.8519, 0.8578], ["O", 0.4434, 0.5346, 0.5261], ["O", 0.1821, 0.267, 0.831], ["O", 0.8707, 0.6079, 0.3336], ["Si", 0.1024, 0.4515, 0.4955], ["Si", 0.1582, 0.8512, 0.9782], ["O", 0.5039, 0.451, 0.2626], ["N", 0.8713, 0.7446, 0.9834], ["O", 0.6868, 0.7678, 0.1778], ["O", 0.4821, 0.11, 0.015], ["O", 0.3607, 0.6843, 0.6799], ["Hf", 0.1653, 0.1295, 0.9428], ["O", 0.6387, 0.3236, 0.698], ["O", 0.0458, 0.5694, 0.4838], ["O", 0.8585, 0.5324, 0.9384], ["N", 0.091, 0.8176, 0.0934], ["Si", 0.4843, 0.682, 0.7287], ["Si", 0.6781, 0.9514, 0.4615], ["N", 0.0039, 0.8419, 0.4636], ["O", 0.3884, 0.8428, 0.4304], ["O", 0.6226, 0.4697, 0.4648], ["O", 0.8259, 0.3746, 0.8096], ["O", 0.0281, 0.3631, 0.561], ["O", 0.1944, 0.9777, 0.995], ["O", 0.953, 0.0324, 0.3463], ["Si", 0.385, 0.0109, 0.7261], ["O", 0.6753, 0.6644, 0.9097], ["O", 0.3513, 0.4191, 0.1123], ["O", 0.9205, 0.2078, 0.4462], ["O", 0.3429, 0.0459, 0.4295], ["N", 0.3494, 0.0491, 0.1712], ["O", 0.3537, 0.6401, 0.3522], ["Si", 0.1573, 0.3977, 0.8528], ["Si", 0.3997, 0.9237, 0.135], ["O", 0.26, 0.4433, 0.7809], ["O", 0.1284, 0.9273, 0.2879], ["Si", 0.195, 0.3219, 0.2997], ["N", 0.3137, 0.8321, 0.2155], ["O", 0.1818, 0.421, 0.9797], ["O", 0.4878, 0.0295, 0.8086], ["O", 0.4972, 0.5475, 0.7409], ["Hf", 0.5035, 0.5616, 0.3774], ["Si", 0.3931, 0.162, 0.0977], ["O", 0.9374, 0.352, 0.9963], ["Hf", 0.912, 0.8484, 0.0978], ["O", 0.5967, 0.7103, 0.662], ["O", 0.3241, 0.3506, 0.3159], ["O", 0.26, 0.7709, 0.942], ["N", 0.4866, 0.77, 0.8415], ["O", 0.6173, 0.8605, 0.9915], ["O", 0.7622, 0.0523, 0.4423], ["O", 0.2137, 0.4731, 0.5589], ["O", 0.9482, 0.0285, 0.5609], ["O", 0.8489, 0.6856, 0.7841], ["Si", 0.8085, 0.6475, 0.9071], ["Si", 0.7638, 0.3656, 0.6946], ["Si", 0.1602, 0.9358, 0.7692], ["Si", 0.6448, 0.8794, 0.117], ["O", 0.6922, 0.8581, 0.3665], ["O", 0.5118, 0.7429, 0.2927], ["Hf", 0.2495, 0.0507, 0.303], ["Si", 0.6227, 0.7865, 0.8842], ["O", 0.7063, 0.8958, 0.5752], ["Hf", 0.5702, 0.4509, 0.6218], ["O", 0.4168, 0.3689, 0.6497], ["Hf", 0.7516, 0.7619, 0.6503], ["O", 0.4711, 0.2407, 0.8501], ["O", 0.404, 0.897, 0.0057], ["O", 0.9073, 0.9538, 0.9666], ["Hf", 0.3466, 0.2782, 0.7609], ["Si", 0.6448, 0.7547, 0.3029], ["O", 0.6589, 0.6379, 0.3613], ["Si", 0.3675, 0.8363, 0.8919], ["O", 0.0524, 0.1771, 0.0406], ["N", 0.3007, 0.9182, 0.7926], ["O", 0.4546, 0.2477, 0.1802], ["O", 0.5305, 0.9203, 0.1725], ["O", 0.0344, 0.4407, 0.8278], ["O", 0.8905, 0.1607, 0.9011], ["O", 0.127, 0.7129, 0.2886], ["Si", 0.001, 0.9117, 0.3456], ["O", 0.6561, 0.1189, 0.9024], ["O", 0.5524, 0.9911, 0.4495], ["O", 0.8389, 0.1774, 0.0955], ["Si", 0.5266, 0.1276, 0.8912], ["Si", 0.382, 0.7635, 0.3238], ["Hf", 0.7759, 0.5444, 0.4542], ["O", 0.8575, 0.4084, 0.4411], ["O", 0.8379, 0.286, 0.6208], ["O", 0.7559, 0.9533, 0.115], ["Si", 0.4136, 0.3687, 0.2184], ["O", 0.1614, 0.3455, 0.1746], ["O", 0.9116, 0.8548, 0.6768], ["O", 0.3286, 0.1288, 0.7052], ["O", 0.7217, 0.8488, 0.8125], ["Si", 0.9959, 0.9065, 0.5856]]}, "structure_after_r2scan": {"lattice_angstrom": [[11.912, -0.017, 0.015], [-0.017, 12.511, -0.059], [0.015, -0.059, 12.325]], "sites_fractional": [["O", 0.1836, 0.1924, 0.32], ["N", 0.286, 0.2184, 0.0377], ["O", 0.8276, 0.6769, 0.5331], ["O", 0.1222, 0.394, 0.3817], ["Hf", 0.3288, 0.5249, 0.6521], ["O", 0.7469, 0.483, 0.6371], ["O", 0.1206, 0.0586, 0.8061], ["Si", 0.8952, 0.0829, 0.4534], ["Si", 0.9289, 0.2272, 0.0211], ["Si", 0.4265, 0.9556, 0.4799], ["O", 0.1183, 0.9131, 0.6491], ["Hf", 0.7856, 0.0725, 0.9918], ["Si", 0.1662, 0.8105, 0.21], ["O", 0.4223, 0.9524, 0.6106], ["Hf", 0.9916, 0.6864, 0.3897], ["O", 0.9313, 0.8329, 0.2635], ["Hf", 0.9002, 0.8419, 0.8434], ["Si", 0.9102, 0.4194, 0.8889], ["Si", 0.2459, 0.3456, 0.0764], ["Si", 0.9063, 0.3158, 0.512], ["O", 0.0844, 0.8582, 0.8572], ["O", 0.4389, 0.5368, 0.5269], ["O", 0.187, 0.2629, 0.8352], ["O", 0.8687, 0.6097, 0.3276], ["Si", 0.0956, 0.4531, 0.496], ["Si", 0.1555, 0.8572, 0.9791], ["O", 0.5098, 0.4494, 0.2662], ["N", 0.8739, 0.7421, 0.9782], ["O", 0.6986, 0.7694, 0.1774], ["O", 0.4849, 0.1104, 0.0144], ["O", 0.3545, 0.6827, 0.6834], ["Hf", 0.1601, 0.1318, 0.9488], ["O", 0.6307, 0.3281, 0.6962], ["O", 0.0345, 0.5664, 0.4785], ["O", 0.855, 0.5308, 0.9258], ["N", 0.0879, 0.8191, 0.0929], ["Si", 0.4822, 0.6839, 0.7289], ["Si", 0.6788, 0.9501, 0.4586], ["N", 0.0037, 0.8456, 0.4645], ["O", 0.3971, 0.8396, 0.4258], ["O", 0.6236, 0.4752, 0.4648], ["O", 0.8232, 0.3639, 0.8076], ["O", 0.0214, 0.3662, 0.5624], ["O", 0.1881, 0.9822, 0.9988], ["O", 0.9606, 0.0323, 0.3481], ["Si", 0.3887, 0.0115, 0.7232], ["O", 0.6749, 0.6655, 0.9023], ["O", 0.3571, 0.412, 0.1155], ["O", 0.9236, 0.2065, 0.4443], ["O", 0.3337, 0.0359, 0.4305], ["N", 0.3514, 0.0482, 0.1742], ["O", 0.3523, 0.6434, 0.3505], ["Si", 0.1599, 0.391, 0.8573], ["Si", 0.3992, 0.9243, 0.1353], ["O", 0.261, 0.4387, 0.7836], ["O", 0.1285, 0.9255, 0.285], ["Si", 0.1961, 0.3213, 0.303], ["N", 0.3146, 0.8306, 0.2122], ["O", 0.1836, 0.4132, 0.9837], ["O", 0.493, 0.0309, 0.8066], ["O", 0.4979, 0.5521, 0.741], ["Hf", 0.5009, 0.5612, 0.3783], ["Si", 0.3962, 0.1597, 0.1016], ["O", 0.9242, 0.3534, 0.9996], ["Hf", 0.9056, 0.8427, 0.0984], ["O", 0.5961, 0.7105, 0.6591], ["O", 0.3287, 0.3497, 0.3192], ["O", 0.2586, 0.7781, 0.9412], ["N", 0.4857, 0.7728, 0.8403], ["O", 0.6237, 0.8551, 0.9936], ["O", 0.7644, 0.0493, 0.4403], ["O", 0.2053, 0.4809, 0.5636], ["O", 0.952, 0.0319, 0.5613], ["O", 0.8536, 0.6888, 0.7792], ["Si", 0.8116, 0.6472, 0.8995], ["Si", 0.761, 0.3628, 0.6923], ["Si", 0.1599, 0.942, 0.771], ["Si", 0.6478, 0.8777, 0.1187], ["O", 0.6908, 0.8576, 0.3641], ["O", 0.514, 0.7395, 0.2787], ["Hf", 0.2445, 0.0524, 0.3021], ["Si", 0.6242, 0.7865, 0.8832], ["O", 0.7068, 0.8928, 0.57], ["Hf", 0.5692, 0.4563, 0.6208], ["O", 0.4146, 0.3729, 0.6478], ["Hf", 0.7545, 0.7636, 0.6454], ["O", 0.4696, 0.2368, 0.849], ["O", 0.4057, 0.9021, 0.0055], ["O", 0.9041, 0.9481, 0.9693], ["Hf", 0.3483, 0.2746, 0.754], ["Si", 0.6484, 0.7529, 0.3008], ["O", 0.6581, 0.6419, 0.3661], ["Si", 0.3682, 0.8425, 0.8916], ["O", 0.0539, 0.1897, 0.0527], ["N", 0.3026, 0.9239, 0.7939], ["O", 0.4607, 0.2443, 0.1839], ["O", 0.5324, 0.9185, 0.1737], ["O", 0.034, 0.4307, 0.8313], ["O", 0.9, 0.1566, 0.9119], ["O", 0.1245, 0.7171, 0.2888], ["Si", 0.9999, 0.9104, 0.3459], ["O", 0.6624, 0.1202, 0.9012], ["O", 0.5518, 0.9942, 0.4478], ["O", 0.8315, 0.18, 0.1005], ["Si", 0.5289, 0.1276, 0.8906], ["Si", 0.3842, 0.7629, 0.3185], ["Hf", 0.7806, 0.5435, 0.4512], ["O", 0.8534, 0.4039, 0.4349], ["O", 0.8289, 0.2824, 0.6135], ["O", 0.7571, 0.9557, 0.12], ["Si", 0.4207, 0.3644, 0.2213], ["O", 0.161, 0.3472, 0.1799], ["O", 0.9113, 0.8588, 0.6759], ["O", 0.3339, 0.1275, 0.6975], ["O", 0.7212, 0.8489, 0.8094], ["Si", 0.9971, 0.9111, 0.5855]]}, "run_times": ["r²SCAN and HSE06 on the channel's crystal in our DFT code (4 atoms): 11 s on 16 vCPUs (Intel Xeon).", "melt, quench and vibrations of the glass with PET-MAD, 6 runs (116 atoms): 943 to 2,788 s each on 4 vCPUs (AMD EPYC, Intel Xeon).", "r²SCAN relaxation of the glass in our DFT code, 6 runs (116 atoms): 164 to 532 s each on 16 vCPUs (AMD EPYC, Intel Xeon).", "levels of the glass in our DFT code, once with HSE06 and twice with dielectric-dependent PBE0, 6 runs (116 atoms): 365 to 622 s each on 16 vCPUs (AMD EPYC, Intel Xeon).", "melt and quench of the insulator on the channel with PET-MAD, 10 runs (293 atoms): 816 to 1,824 s each on 16 vCPUs (AMD EPYC, Intel Xeon).", "r²SCAN relaxation of the stack in our DFT code, 10 runs (383 atoms): 462 to 1,471 s each on 16 vCPUs (Intel Xeon)."]}